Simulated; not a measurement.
{"formula": "SrMnRuAs2", "space_group": "I-4m2", "property": "surface energy and work function", "of": {"face": "(1 0 3)", "terminations": ["Ru, with As at 0.44 Å beneath it as cut", "Mn, with As at 0.42 Å beneath it as cut"]}, "method": {"name": "r²SCAN on a slab", "program": "dft", "known_error": "In our r²SCAN tests on four faces of Fe and Ni, work functions were 0.25 to 1.0 eV too low, and Fe's mean surface energy matched measurement; other magnets' are untested."}, "notes": ["The slab was started in the crystal's magnetic order, and no other was tried at the face.", "The surface stress is rough: in our test on one face of a metal, it went from 0.8 to 1.9 N/m with the mesh and the thickness.", "The moments are sizes, for each element's outermost atoms, however deep those lie. Each is within a sphere whose radius is about 0.4 of its atom's shortest bond, so a change in that bond at the face changes the value by that alone.", "The cut breaks 11.5 Sr–As (3.28 to 3.32 Å), 5.7 Mn–Ru (2.84 Å), 2.9 Mn–As (2.48 Å) and 2.9 Ru–As (2.46 Å) bonds per nm², for the two new faces together.", "The slab's two sides differ, so its energy and stress are their means, and any pair of numbers is in the order of the terminations.", "The slab is bare and stoichiometric. A learned potential (PET-OMat) chose its cut and starting positions, from which r²SCAN relaxed it, with its middle held. A reconstruction may have been missed, and no other thickness was tried.", "The remaining notes are on the crystal's structure and ground state.", "r²SCAN can give a metal moments that are too large, or that the real one lacks, and can choose the wrong order."], "caution": "The crystal's structure or ground state is in some doubt; see the notes after the results.", "structure": {"cell": {"a": 4.011, "c": 12.456}, "sites": [["Sr", "2a", 0, 0, 0], ["Mn", "2c", 0, 0.5, 0.25], ["Ru", "2d", 0, 0.5, 0.75], ["As", "4e", 0, 0, 0.3653]], "relaxed_in": "r²SCAN", "starting_structure": "a calculated one from the Open Quantum Materials Database", "slab": {"atoms": 20, "thickness_A": 11.5, "surface_cell": {"a": 4.03, "b": 8.87, "gamma": 103.1}}}, "values": {"mean_surface_energy_J_per_m2": 0.8, "work_function_eV": [4.05, 3.39], "mean_tensile_surface_stress_averaged_over_directions_N_per_m": 0.3, "outer_atoms_move_out_from_slab_middle_A": [{"Ru": -0.51}, {"Mn": -0.2}], "moment_within_spheres_of_topmost_atoms_μB": [{"Mn": 3.48}, {"Mn": 3.73}], "their_moment_within_spheres_in_the_crystal_μB": [{"Mn": 3.44}, {"Mn": 3.44}]}, "ground_state": {"method": "r²SCAN", "program": "dft", "energy_above_hull_meV_per_atom": 104, "magnetic_order": "antiferromagnetic"}, "notes_on_the_results": {"notes": ["Another cut of this face gives 0.89 J/m², as the mean of its two sides.", "The remaining notes are on the crystal's structure and ground state.", "In its magnetic order, a distortion strains the crystal by up to 0.4% and shifts atoms by up to 0.02 Å, which is averaged out in the structure that is given."]}, "run_times": {"this_property": ["The learned potential PET-OMat, first guess at the structure, which DFT may not use (10 atoms): 13 s on 4 vCPUs (AMD EPYC).", "The learned potential PET-OMat, screening and relaxations of candidate slabs, 3 runs (at most 96 atoms): from 48 s (1 face) to 2.9 min (12 faces) on 16 vCPUs, summing to 4.8 min.", "r²SCAN relaxation in a fixed cell, 5 runs (spin-polarised, cell with vacuum): from 76 s (20 atoms, 81 k-points, 6 steps) to 6.2 min (40 atoms, 25 k-points, 8 steps) on 16 vCPUs, summing to 17 min.", "r²SCAN single point, 9 runs (spin-polarised): from 59 s (40 atoms, 49 k-points, cell with vacuum) to 6.2 min (20 atoms, 112 k-points, cell with vacuum) on 16 vCPUs, summing to 30 min.", "Together these used 14 vCPU-hours.", "These runs were for 5 cuts of its faces together."]}}